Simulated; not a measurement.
{"formula": "V0.5Hf0.5B2", "space_group": "P6/mmm", "property": "random alloy", "of": {"alloy": "V1-xHfxB2", "x": 0.5}, "method": {"name": "r²SCAN on a special quasirandom cell of 60 atoms, at 0 K and without the entropy of mixing", "program": "The DFT code, and icet 4.0 for the arrangement", "known_error": "We have no test on such alloys, and in our tests on eight alloys of two metals, the mixing energy missed the measured or fitted one by 17 meV per atom on average, and by 48 in Cu–Au."}, "notes": ["Neither end member was found to have moments, and the cell was calculated without spin.", "The distances are means over each shared site's 12 nearest atoms.", "The formation energy is relative to hcp Hf, bcc V and α-rhombohedral B."], "caution": "Some of these results are doubtful; see the notes after them.", "values": {"mixing_energy_meV_per_atom": 77.0, "interaction_parameter_eV_per_shared_site": 0.924, "formation_energy_eV_per_atom": -0.845, "density_g_per_cm3": 8.49, "volume_Å3_per_atom": 8.89, "volume_above_vegards_law_percent": 1.3, "mean_nearest_neighbour_distances_Å": {"V–B": 2.39, "Hf–B": 2.44}}, "structure": {"cell": {"a": 3.063, "c": 3.282}, "sites": [[{"V": 0.5, "Hf": 0.5}, "1a", 0, 0, 0], ["B", "2d", "1/3", "2/3", 0.5]], "relaxed_in": "r²SCAN", "starting_structure": "one between the relaxed VB2 and HfB2, both begun in the structure of VB2, which is a measured one from the Crystallography Open Database"}, "ground_state": {"method": "r²SCAN", "program": "dft", "energy_above_hull_meV_per_atom": 77}, "notes_on_the_results": {"notes": ["The mixing energy takes the end members on the cell's own k-points, and would be 76.9 meV per atom with them on their usual meshes. In our tests on small cells of metals, the k-points left errors of up to 4 meV per atom in the mixing energy.", "The structure is the supercell's average, in VB2's symmetry, and the atoms lie up to 0.11 Å from its sites. A learned potential took the relaxation's first steps, and DFT finished it.", "Another structure of this formula, one built by analogy with a form of HfTaB₄, in space group P6/mmm, lies 36 meV per atom below the crystal. That structure has a formation energy of −0.881 eV per atom and 8.8 Å³ per atom, and is listed with 6 atoms in its primitive cell. On its own mesh of k-points, that structure's gap is zero in r²SCAN."]}, "run_times": {"this_property": ["r²SCAN single point, 9 runs: from 3 s (3 atoms, 8×8×8 k-mesh, spin-polarised) to 17 s (3 atoms, 3,600 k-points) on 4 vCPUs, summing to 50 s.", "r²SCAN relaxation, 2 runs (3 atoms): 6 s (1,764 k-points, 6 steps) and 13 s (22×22×22 k-mesh, 5 steps) on 4 vCPUs (Intel Xeon).", "r²SCAN single point with band energies (3 atoms, 13×13×13 k-mesh, bands at 632 k-points): 5 s on 4 vCPUs (AMD EPYC).", "The learned potential PET-MAD, first guess at the structure, which DFT may not use (3 atoms): 11 s on 4 vCPUs (Intel Xeon).", "r²SCAN single point, 6 runs (3 atoms): from 4 s (7×7×7 k-mesh, spin-polarised) to 36 s (3,600 k-points) on 4 vCPUs (AMD EPYC), summing to 60 s.", "r²SCAN single point (60 atoms, 180 k-points): 2.5 min on 16 vCPUs (AMD EPYC).", "r²SCAN relaxation, 4 runs (3 atoms): from 5 s (648 k-points, 2 steps) to 16 s (8,379 k-points, 5 steps) on 4 vCPUs (AMD EPYC), summing to 33 s.", "r²SCAN relaxation (60 atoms, 96 k-points, 5 steps): 2.2 min on 16 vCPUs (AMD EPYC).", "r²SCAN single point with band energies (3 atoms, 1,617 k-points, bands at 500 k-points): 7 s on 4 vCPUs (AMD EPYC).", "The learned potential PET-MAD, relaxations of the shaken end members, with the choice of their supercell (60 atoms): 25 s on 4 vCPUs (Intel Xeon).", "icet and the learned potential PET-MAD, search for a special quasirandom structure, and its relaxation to start DFT from (60 atoms): 32 s on 4 vCPUs (AMD EPYC).", "Together these used 92 vCPU-minutes.", "Its runs, timed or not, include those on its pure end members."]}}